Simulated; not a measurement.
{"formula": "KPbInCl4", "space_group": "I4mm", "property": "Bader charges", "method": {"name": "r²SCAN+rVV10, with Bader's analysis of the density", "program": "our DFT code", "known_error": "In our tests on over 100 crystals, our DFT code's and VASP's mean charges of an element differed by 0.01 e in the median, and by about 0.3 e at most, in perchlorates, where our DFT code's match a calculation with all the electrons."}, "notes": ["A Bader charge is not an oxidation state: in a salt it's usually smaller, and in an alloy it also counts how the atoms share the space.", "Our own script averages the atoms' charges, and gives any maximum of the density on a bond between two like atoms of a non-metal or metalloid to those atoms.", "The values leave out spin–orbit coupling.", "The remaining notes are on the crystal's structure and ground state.", "Without spin–orbit coupling, the gap in r²SCAN+rVV10 of a halide of Tl or Pb is typically about 10% too narrow.", "With spin–orbit coupling a gap in r²SCAN+rVV10 is usually too narrow, so it needn't be nearer the real one than the gap without."], "structure": {"cell": {"a": 5.506, "c": 15.993}, "sites": [["K", "2a", 0, 0, 0], ["Pb", "2a", 0, 0, 0.3629], ["In", "2a", 0, 0, 0.7152], ["Cl", "2a", 0, 0, 0.1896], ["Cl", "2a", 0, 0, 0.553], ["Cl", "4b", 0, 0.5, 0.3936]], "relaxed_in": "r²SCAN+rVV10", "starting_structure": "a calculated one from the Alexandria database"}, "values": {"mean_charges_e": {"K": 0.89, "Pb": 1.31, "In": 0.78, "Cl": -0.74}, "mean_basin_volumes_Å3": {"K": 23.3, "Pb": 23.1, "In": 39.5, "Cl": 36.6}}, "ground_state": {"method": "r²SCAN+rVV10", "program": "our DFT code", "energy_above_hull_meV_per_atom": 135, "magnetic_order": "none"}, "notes_on_the_results": {"notes": ["The basins leave out 4% of the cell, where the density is under 0.001 electrons per bohr³."]}, "run_times": {"this_property": ["Our DFT code, r²SCAN+rVV10 single point with Bader charges (7 atoms, 147 k-points): 9 s on 4 vCPUs (AMD EPYC)."]}}